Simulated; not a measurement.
{"material": "MoIr₃ on SiGe(001)", "family": "metallic compounds on silicon and germanium", "design": {"semiconductor": "SiGe", "face": "(001)", "contact": "MoIr3"}, "name": "MoIr₃ on SiGe(001)", "semiconductor": "SiGe", "semiconductor_face": "(001)", "contact": "MoIr3", "contact_structure": "relaxed from COD 1523680", "contact_space_group": "P6_3/mmc", "spin": "none, so any magnetic order is left out", "terminating_element": null, "segregated_element": null, "method": "Periodic cells of alternating semiconductor and contact, each with two interfaces and its own orientation of the contact, which takes the strain. The learned potential PET-MAD chose each cell's endings and arrangement. Our DFT code then relaxed all but the semiconductor's middle in r²SCAN (PAW, 480 eV). A barrier joins r²SCAN's Fermi level to the bulk's HSE06 band edges through the electrostatic potential in that middle, with spin–orbit coupling in the valence edge. It and the interface energy are means of the cell's two interfaces. The interface energy is against the bulk semiconductor and the strained contact, whose strain energy is the learned potential's, at the chemical potentials given, which are in the middle of any range that is left free, and against the pure element for any added atoms. That with no reservoir has each cell at the potentials that favour it least, of those that the two crystals allow. A relaxation has settled once its forces are under 0.12 eV/Å and the next step promises under 0.03 eV, or once they are under 0.35 eV/Å and two steps have gained under 0.03 eV.", "check_against_measurements": {"summary": "This method failed its comparison with measurements on such contacts. Against published barriers of 12 compound contacts on Si and Ge, half of them sputtered nitrides and most with one reading, it was 0.30 eV off (root mean square). The difference between two contacts was 0.36 eV off, which is worse than the 0.26 eV of predicting none, and had the right sign in only 7 of 18 pairs that differ by 0.2 eV or more. Three of the nitrides, including the worst miss, had an amorphous layer at the interface, which the calculation lacks, but it fails without them too. SiGe and interface energies are unchecked. So these values are this method's, and aren't known to be a real contact's.", "properties": {}}, "notes": ["every interface is clean and at 0 K; the search lets the outer 3 to 4 Å of each crystal mix, which for a reactive metal can take up most or all of the contact, as that may be only 11 Å thick", "the search is short and can miss the lowest arrangement, and the barriers have no image lowering or band bending", "the k-mesh is shifted to leave out the zone's centre, so states at a band's very edge aren't sampled; a negative barrier means that the Fermi level lies in the band, and its size is rough", "VASP supplied the band edges' small steps from the k-mesh to the true extrema, and the spin–orbit shift", "SiGe is an ordered crystal, which stands for the alloy with equal parts"], "caution": "Some of these results are doubtful; see the notes after them.", "electron_barrier_eV": 0.79, "hole_barrier_eV": 0.24, "hse06_band_gap_eV": 1.03, "interface_energy_J_per_m2": 0.27, "interface_energy_with_no_reservoir_J_per_m2": 0.59, "values_are": "means over the cells", "cells_without_a_result": 0, "barrier_standard_error_eV": 0.08, "barrier_standard_error_is": "from the 0.14 eV by which such a contact's cells usually scatter", "chemical_potentials_against_the_elements_eV": {"Si": 0.01, "Ge": 0.01, "Mo": -0.73, "Ir": -0.23}, "cells": [{"contact_face": "(10-11)", "contact_strains_percent": [0.8, -0.1], "area_angstrom2": 107.6, "formula": "Ge56Ir85Mo24Si65", "electron_barrier_eV": 0.71, "hole_barrier_eV": 0.33, "interface_energy_J_per_m2": 0.71, "rough_electron_barriers_at_the_semiconductors_upper_and_lower_faces_from_the_field_in_its_middle_eV": [0.54, 0.87], "depth_of_the_deepest_atom_whose_bonding_differs_from_the_bulks_angstrom": 4.0, "k_mesh": [6, 2, 1], "largest_force_eV_per_angstrom": 0.055, "relaxation_settled": true, "thickest_mixed_layer_angstrom": 3.6, "contact_atoms": 109, "contact_atoms_over_3.6_angstrom_from_the_semiconductors": 64, "structure_from_the_learned_potential": {"lattice_angstrom": [[3.921, 3.921, 0.0], [-15.682, 11.762, 0.0], [3.537, -3.094, 38.225]], "species": ["Ir", "Ir", "Ir", "Ir", "Ir", "Ir", "Ir", "Mo", "Ir", "Ir", "Mo", "Mo", "Mo", "Ir", "Ir", "Ir", "Mo", "Mo", "Si", "Ir", "Ir", "Ir", "Ir", "Ir", "Ir", "Ir", "Ir", "Ir", "Ir", "Ir", "Si", "Si", "Si", "Si", "Si", "Si", "Si", "Ge", "Ge", "Ge", "Ge", "Ge", "Ge", "Ir", "Ge", "Si", "Si", "Si", "Si", "Si", "Si", "Si", "Ge", "Ge", "Ge", "Ge", "Ge", "Ge", "Ge", "Si", "Si", "Si", "Si", "Si", "Si", "Si", "Ge", "Ge", "Ge", "Ge", "Ge", "Ge", "Ge", "Si", "Si", "Si", "Si", "Si", "Si", "Si", "Ge", "Ge", "Ge", "Ge", "Ge", "Ge", "Ge", "Si", "Si", "Si", "Si", "Si", "Si", "Si", "Ge", "Ge", "Ge", "Ge", "Ge", "Ge", "Ge", "Si", "Si", "Si", "Si", "Si", "Si", "Si", "Ge", "Ge", "Ge", "Ge", "Ge", "Ge", "Ge", "Si", "Si", "Si", "Si", "Si", "Si", "Si", "Ge", "Ge", "Ge", "Ge", "Ge", "Ge", "Ge", "Si", "Si", "Si", "Si", "Si", "Si", "Si", "Ge", "Ge", "Ge", "Ge", "Ge", "Ge", "Ge", "Ir", "Si", "Si", "Si", "Si", "Si", "Si", "Si", "Si", "Ir", "Ir", "Ir", "Ir", "Ir", "Ir", "Ir", "Ir", "Ir", "Ir", "Ir", "Ir", "Mo", "Mo", "Ir", "Ir", "Mo", "Ir", "Mo", "Mo", "Mo", "Ir", "Ir", "Ir", "Ir", "Ir", "Ir", "Ir", "Ir", "Ir", "Ir", "Ir", "Ir", "Ir", "Ir", "Ir", "Mo", "Mo", "Mo", "Ir", "Ir", "Ir", "Ir", "Ir", "Ir", "Mo", "Mo", "Mo", "Ir", "Ir", "Ir", "Ir", "Ir", "Ir", "Ir", "Ir", "Ir", "Ir", "Ir", "Ir", "Mo", "Mo", "Mo", "Ir", "Ir", "Ir", "Ir", "Ir", "Ir", "Mo", "Mo", "Mo", "Ir", "Ir", "Ir", "Ir", "Ir", "Ir"], "cartesian_positions_angstrom": [[-5.862, 7.705, -16.325], [0.672, 5.066, -16.249], [-10.39, 12.242, -16.26], [-1.281, 3.09, -16.253], [-12.328, 10.309, -16.252], [-3.9, 9.649, -16.282], [-3.764, 3.703, -15.225], [-1.836, 5.523, -15.198], [-12.78, 12.765, -15.079], [-6.312, 10.093, -15.15], [-8.265, 8.17, -15.168], [-10.814, 14.63, -15.067], [-8.147, 11.94, -14.79], [-3.679, 7.454, -14.737], [-1.005, 0.844, -14.564], [-10.094, 10.052, -14.719], [-5.639, 5.527, -14.691], [1.004, 2.816, -14.48], [0.543, 5.584, -13.93], [-1.635, 3.308, -13.624], [-12.468, 10.392, -13.583], [-10.505, 12.433, -13.528], [-6.047, 7.934, -13.55], [-4.153, 9.869, -13.547], [-1.527, 7.237, -13.126], [-9.941, 7.904, -13.11], [-14.362, 12.286, -13.013], [-7.971, 9.887, -13.025], [-3.487, 5.29, -12.94], [-12.463, 14.378, -12.85], [-3.848, 7.653, -12.29], [-0.272, 1.989, -12.216], [-8.417, 12.166, -12.227], [-1.222, 5.038, -12.137], [1.627, 4.224, -12.115], [-7.789, 7.7, -11.945], [-12.202, 12.044, -11.871], [-3.844, 3.506, -11.244], [-3.914, 9.593, -10.589], [-11.894, 9.938, -10.528], [-7.895, 9.799, -10.537], [-11.886, 14.0, -10.451], [-3.799, 5.899, -10.339], [0.204, 5.183, -10.335], [-0.02, 2.694, -9.961], [-5.895, 9.77, -9.177], [-9.872, 9.819, -9.164], [-5.882, 5.809, -9.131], [-9.892, 13.804, -9.111], [-1.717, 5.756, -9.045], [-13.691, 13.834, -8.903], [-2.011, 1.973, -8.856], [-9.817, 7.834, -7.739], [-5.905, 7.812, -7.725], [-9.83, 11.785, -7.727], [-1.94, 7.785, -7.688], [-13.711, 11.786, -7.638], [2.041, 3.961, -7.471], [-2.018, 3.936, -7.514], [-7.855, 11.762, -6.301], [-3.926, 7.83, -6.299], [-7.857, 7.841, -6.293], [-0.002, 3.923, -6.212], [-3.977, 3.932, -6.206], [-11.747, 11.76, -6.26], [0.075, 0.006, -6.176], [-11.762, 9.802, -4.852], [-7.841, 5.881, -4.852], [-7.841, 9.802, -4.852], [0.0, 5.881, -4.852], [-3.921, 5.881, -4.852], [-11.762, 13.722, -4.852], [0.0, 1.96, -4.852], [-5.881, 9.802, -3.465], [-1.96, 5.881, -3.465], [-5.881, 5.881, -3.465], [1.96, 1.96, -3.465], [-1.96, 1.96, -3.465], [-9.802, 9.802, -3.465], [-9.802, 13.722, -3.465], [-9.802, 7.841, -2.079], [-1.96, 7.841, -2.079], [-5.881, 7.841, -2.079], [1.96, 3.921, -2.079], [-1.96, 3.921, -2.079], [-9.802, 11.762, -2.079], [-13.722, 11.762, -2.079], [-3.921, 7.841, -0.693], [0.0, 3.921, -0.693], [-3.921, 3.921, -0.693], [-11.762, 11.762, -0.693], [0.0, 0.0, -0.693], [-7.841, 7.841, -0.693], [-7.841, 11.762, -0.693], [-7.841, 5.881, 0.693], [0.0, 5.881, 0.693], [-3.921, 5.881, 0.693], [-11.762, 13.722, 0.693], [0.0, 1.96, 0.693], [-7.841, 9.802, 0.693], [-11.762, 9.802, 0.693], [-1.96, 5.881, 2.079], [1.96, 1.96, 2.079], [-1.96, 1.96, 2.079], [-9.802, 9.802, 2.079], [-9.802, 13.722, 2.079], [-5.881, 5.881, 2.079], [-5.881, 9.802, 2.079], [-1.96, 7.841, 3.465], [1.96, 3.921, 3.465], [-1.96, 3.921, 3.465], [-9.802, 11.762, 3.465], [-13.722, 11.762, 3.465], [-5.881, 7.841, 3.465], [-9.802, 7.841, 3.465], [0.0, 3.921, 4.852], [-11.762, 11.762, 4.852], [0.0, 0.0, 4.852], [-7.841, 7.841, 4.852], [-7.841, 11.762, 4.852], [-3.921, 3.921, 4.852], [-3.921, 7.841, 4.852], [-0.035, 5.896, 6.218], [-11.706, 13.74, 6.227], [0.03, 1.964, 6.219], [-7.838, 9.796, 6.262], [-11.825, 9.764, 6.254], [-3.922, 5.886, 6.25], [-7.821, 5.874, 6.302], [-1.962, 2.089, 7.525], [-13.654, 13.724, 7.574], [-1.971, 5.921, 7.66], [-9.85, 9.682, 7.592], [-5.888, 9.724, 7.703], [-5.823, 5.844, 7.718], [-9.837, 13.695, 7.761], [-10.7, 11.64, 8.793], [2.016, 4.013, 8.769], [-10.066, 7.757, 9.043], [-1.872, 3.983, 9.046], [-5.755, 7.783, 9.116], [-1.75, 7.811, 9.113], [-13.332, 11.952, 9.176], [-9.871, 13.649, 10.188], [0.196, 4.022, 10.307], [-8.022, 12.196, 10.503], [-9.864, 10.261, 10.665], [-3.676, 7.736, 10.564], [-0.609, 0.959, 10.58], [-7.37, 7.576, 10.897], [-3.136, 3.154, 10.953], [-11.756, 12.482, 11.143], [-9.649, 8.06, 11.53], [-14.168, 12.567, 11.581], [-1.386, 7.547, 11.606], [-7.73, 10.069, 11.728], [-3.337, 5.563, 11.697], [-12.354, 14.642, 11.814], [-11.678, 10.009, 12.237], [1.396, 4.886, 12.151], [-0.45, 2.804, 12.187], [-7.192, 5.544, 12.24], [-5.262, 7.462, 12.308], [-9.65, 11.979, 12.376], [-1.114, 5.348, 13.192], [-10.2, 14.466, 13.334], [-2.978, 3.347, 13.309], [-5.623, 9.88, 13.412], [-7.635, 7.946, 13.461], [-12.114, 12.423, 13.482], [-4.953, 5.254, 13.76], [1.652, 2.589, 13.822], [-7.445, 11.735, 13.893], [-9.484, 9.758, 13.863], [-2.946, 7.211, 13.802], [-0.278, 0.656, 13.842], [-0.793, 3.083, 14.883], [1.175, 5.034, 14.894], [-11.887, 10.242, 14.992], [-5.376, 7.674, 14.967], [-7.341, 5.698, 14.965], [-9.915, 12.208, 15.018], [-13.788, 12.123, 15.509], [-7.259, 9.546, 15.542], [-0.714, 6.902, 15.405], [-11.794, 14.104, 15.51], [-9.211, 7.568, 15.555], [-2.659, 4.976, 15.418], [-0.55, 0.873, 16.54], [-9.69, 10.016, 16.609], [-3.146, 7.405, 16.534], [1.426, 2.824, 16.537], [-7.721, 11.976, 16.619], [-5.101, 5.432, 16.521], [-2.428, 2.751, 17.051], [-11.567, 11.89, 17.145], [-5.039, 9.284, 17.128], [-0.458, 4.708, 17.048], [-9.594, 13.849, 17.147], [-6.98, 7.314, 17.125], [-2.901, 5.187, 18.132], [-12.044, 14.333, 18.198], [-9.428, 7.804, 18.235], [-0.94, 7.15, 18.131], [-14.006, 12.378, 18.2], [-7.472, 9.765, 18.235], [-0.202, 2.491, 18.685], [-9.34, 11.634, 18.784], [-2.802, 9.02, 18.689], [1.756, 4.442, 18.695], [-11.3, 9.669, 18.783], [-4.764, 7.054, 18.691], [-2.651, 2.967, 19.75], [-11.781, 12.098, 19.834], [-5.246, 9.514, 19.808], [-0.683, 4.938, 19.751], [-9.821, 14.071, 19.845], [-7.197, 7.534, 19.802], [-4.514, 4.832, 20.303], [2.015, 2.231, 20.355], [-7.132, 11.396, 20.402], [-2.548, 6.801, 20.296], [0.05, 0.273, 20.332], [-9.084, 9.432, 20.397], [-4.974, 7.267, 21.363], [1.515, 4.699, 21.382], [-11.523, 9.914, 21.517], [-6.929, 5.317, 21.376], [-0.45, 2.748, 21.376], [-9.58, 11.868, 21.527]]}, "structure_relaxed_in_r2scan": {"lattice_angstrom": [[3.921, 3.921, 0.0], [-15.682, 11.762, 0.0], [3.491, -3.084, 38.12]], "species": ["Ir", "Ir", "Ir", "Ir", "Ir", "Ir", "Ir", "Mo", "Ir", "Ir", "Mo", "Mo", "Mo", "Ir", "Ir", "Ir", "Mo", "Mo", "Si", "Ir", "Ir", "Ir", "Ir", "Ir", "Ir", "Ir", "Ir", "Ir", "Ir", "Ir", "Si", "Si", "Si", "Si", "Si", "Si", "Si", "Ge", "Ge", "Ge", "Ge", "Ge", "Ge", "Ir", "Ge", "Si", "Si", "Si", "Si", "Si", "Si", "Si", "Ge", "Ge", "Ge", "Ge", "Ge", "Ge", "Ge", "Si", "Si", "Si", "Si", "Si", "Si", "Si", "Ge", "Ge", "Ge", "Ge", "Ge", "Ge", "Ge", "Si", "Si", "Si", "Si", "Si", "Si", "Si", "Ge", "Ge", "Ge", "Ge", "Ge", "Ge", "Ge", "Si", "Si", "Si", "Si", "Si", "Si", "Si", "Ge", "Ge", "Ge", "Ge", "Ge", "Ge", "Ge", "Si", "Si", "Si", "Si", "Si", "Si", "Si", "Ge", "Ge", "Ge", "Ge", "Ge", "Ge", "Ge", "Si", "Si", "Si", "Si", "Si", "Si", "Si", "Ge", "Ge", "Ge", "Ge", "Ge", "Ge", "Ge", "Si", "Si", "Si", "Si", "Si", "Si", "Si", "Ge", "Ge", "Ge", "Ge", "Ge", "Ge", "Ge", "Ir", "Si", "Si", "Si", "Si", "Si", "Si", "Si", "Si", "Ir", "Ir", "Ir", "Ir", "Ir", "Ir", "Ir", "Ir", "Ir", "Ir", "Ir", "Ir", "Mo", "Mo", "Ir", "Ir", "Mo", "Ir", "Mo", "Mo", "Mo", "Ir", "Ir", "Ir", "Ir", "Ir", "Ir", "Ir", "Ir", "Ir", "Ir", "Ir", "Ir", "Ir", "Ir", "Ir", "Mo", "Mo", "Mo", "Ir", "Ir", "Ir", "Ir", "Ir", "Ir", "Mo", "Mo", "Mo", "Ir", "Ir", "Ir", "Ir", "Ir", "Ir", "Ir", "Ir", "Ir", "Ir", "Ir", "Ir", "Mo", "Mo", "Mo", "Ir", "Ir", "Ir", "Ir", "Ir", "Ir", "Mo", "Mo", "Mo", "Ir", "Ir", "Ir", "Ir", "Ir", "Ir"], "cartesian_positions_angstrom": [[-5.828, 7.696, -16.275], [0.686, 5.066, -16.169], [-10.363, 12.256, -16.228], [-1.227, 3.102, -16.236], [-12.3, 10.336, -16.206], [-3.858, 9.657, -16.233], [-3.729, 3.664, -15.171], [-1.825, 5.505, -15.144], [-12.728, 12.775, -15.063], [-6.25, 10.1, -15.076], [-8.225, 8.179, -15.071], [-10.756, 14.646, -14.988], [-8.092, 11.977, -14.704], [-3.634, 7.438, -14.692], [-0.895, 0.853, -14.592], [-10.062, 10.054, -14.655], [-5.614, 5.516, -14.576], [1.062, 2.879, -14.36], [0.561, 5.579, -13.847], [-1.567, 3.27, -13.614], [-12.424, 10.41, -13.508], [-10.506, 12.45, -13.507], [-5.991, 7.912, -13.501], [-4.069, 9.842, -13.405], [-1.518, 7.202, -13.082], [-9.877, 7.92, -13.095], [-14.303, 12.358, -13.004], [-7.912, 9.921, -12.989], [-3.462, 5.212, -12.865], [-12.418, 14.39, -12.849], [-3.836, 7.601, -12.228], [-0.34, 1.877, -12.144], [-8.537, 12.103, -12.168], [-1.22, 4.978, -12.082], [1.635, 4.264, -12.047], [-7.739, 7.747, -11.88], [-12.191, 12.075, -11.801], [-4.027, 3.531, -11.107], [-3.917, 9.533, -10.613], [-11.89, 9.869, -10.547], [-7.894, 9.743, -10.485], [-11.89, 13.987, -10.388], [-3.799, 5.94, -10.296], [0.178, 5.208, -10.283], [-0.023, 2.698, -9.93], [-5.884, 9.763, -9.178], [-9.878, 9.808, -9.156], [-5.895, 5.802, -9.135], [-9.876, 13.809, -9.099], [-1.73, 5.725, -8.987], [-13.708, 13.834, -8.874], [-2.002, 1.951, -8.839], [-9.816, 7.823, -7.73], [-5.914, 7.806, -7.721], [-9.835, 11.781, -7.725], [-1.956, 7.772, -7.681], [-13.71, 11.788, -7.627], [2.032, 3.96, -7.444], [-2.029, 3.9, -7.486], [-7.856, 11.757, -6.301], [-3.936, 7.826, -6.294], [-7.86, 7.844, -6.287], [-0.009, 3.923, -6.194], [-3.991, 3.934, -6.193], [-11.749, 11.762, -6.256], [0.073, 0.001, -6.169], [-11.762, 9.802, -4.852], [-7.841, 5.881, -4.852], [-7.841, 9.802, -4.852], [0.0, 5.881, -4.852], [-3.921, 5.881, -4.852], [-11.762, 13.722, -4.852], [0.0, 1.96, -4.852], [-5.881, 9.802, -3.465], [-1.96, 5.881, -3.465], [-5.881, 5.881, -3.465], [1.96, 1.96, -3.465], [-1.96, 1.96, -3.465], [-9.802, 9.802, -3.465], [-9.802, 13.722, -3.465], [-9.802, 7.841, -2.079], [-1.96, 7.841, -2.079], [-5.881, 7.841, -2.079], [1.96, 3.921, -2.079], [-1.96, 3.921, -2.079], [-9.802, 11.762, -2.079], [-13.722, 11.762, -2.079], [-3.921, 7.841, -0.693], [0.0, 3.921, -0.693], [-3.921, 3.921, -0.693], [-11.762, 11.762, -0.693], [0.0, 0.0, -0.693], [-7.841, 7.841, -0.693], [-7.841, 11.762, -0.693], [-7.841, 5.881, 0.693], [0.0, 5.881, 0.693], [-3.921, 5.881, 0.693], [-11.762, 13.722, 0.693], [0.0, 1.96, 0.693], [-7.841, 9.802, 0.693], [-11.762, 9.802, 0.693], [-1.96, 5.881, 2.079], [1.96, 1.96, 2.079], [-1.96, 1.96, 2.079], [-9.802, 9.802, 2.079], [-9.802, 13.722, 2.079], [-5.881, 5.881, 2.079], [-5.881, 9.802, 2.079], [-1.96, 7.841, 3.465], [1.96, 3.921, 3.465], [-1.96, 3.921, 3.465], [-9.802, 11.762, 3.465], [-13.722, 11.762, 3.465], [-5.881, 7.841, 3.465], [-9.802, 7.841, 3.465], [0.0, 3.921, 4.852], [-11.762, 11.762, 4.852], [0.0, 0.0, 4.852], [-7.841, 7.841, 4.852], [-7.841, 11.762, 4.852], [-3.921, 3.921, 4.852], [-3.921, 7.841, 4.852], [-0.045, 5.892, 6.212], [-11.699, 13.733, 6.223], [0.03, 1.963, 6.212], [-7.812, 9.806, 6.244], [-11.82, 9.769, 6.251], [-3.917, 5.89, 6.244], [-7.812, 5.872, 6.307], [-1.966, 2.062, 7.496], [-13.649, 13.72, 7.554], [-1.975, 5.902, 7.657], [-9.822, 9.687, 7.552], [-5.882, 9.73, 7.7], [-5.806, 5.836, 7.723], [-9.827, 13.668, 7.751], [-10.749, 11.615, 8.803], [2.016, 4.005, 8.761], [-10.06, 7.785, 9.007], [-1.868, 3.949, 9.018], [-5.778, 7.786, 9.114], [-1.76, 7.781, 9.116], [-13.337, 11.938, 9.167], [-9.846, 13.598, 10.167], [0.191, 3.997, 10.271], [-7.991, 12.193, 10.478], [-9.907, 10.257, 10.706], [-3.686, 7.711, 10.54], [-0.63, 0.954, 10.581], [-7.386, 7.443, 10.855], [-3.133, 3.216, 10.932], [-11.762, 12.595, 11.142], [-9.603, 8.046, 11.467], [-14.158, 12.539, 11.55], [-1.39, 7.552, 11.651], [-7.765, 10.141, 11.774], [-3.337, 5.587, 11.748], [-12.408, 14.693, 11.893], [-11.725, 10.021, 12.24], [1.361, 4.966, 12.113], [-0.422, 2.812, 12.185], [-7.192, 5.536, 12.254], [-5.263, 7.507, 12.33], [-9.681, 11.998, 12.382], [-1.137, 5.362, 13.172], [-10.217, 14.487, 13.316], [-3.013, 3.378, 13.332], [-5.636, 9.917, 13.406], [-7.629, 7.956, 13.41], [-12.136, 12.459, 13.496], [-4.964, 5.282, 13.751], [1.614, 2.617, 13.835], [-7.446, 11.779, 13.852], [-9.495, 9.808, 13.9], [-2.971, 7.239, 13.838], [-0.286, 0.711, 13.866], [-0.813, 3.114, 14.91], [1.157, 5.061, 14.903], [-11.909, 10.278, 15.014], [-5.373, 7.69, 14.994], [-7.362, 5.707, 14.982], [-9.93, 12.246, 15.032], [-13.816, 12.152, 15.493], [-7.259, 9.56, 15.521], [-0.734, 6.919, 15.406], [-11.811, 14.129, 15.511], [-9.218, 7.593, 15.529], [-2.666, 4.992, 15.409], [-0.571, 0.892, 16.534], [-9.686, 10.03, 16.582], [-3.152, 7.409, 16.537], [1.421, 2.837, 16.535], [-7.722, 11.986, 16.586], [-5.108, 5.439, 16.517], [-2.45, 2.781, 17.045], [-11.587, 11.929, 17.134], [-5.063, 9.308, 17.124], [-0.472, 4.724, 17.038], [-9.601, 13.867, 17.126], [-6.995, 7.331, 17.095], [-2.909, 5.193, 18.129], [-12.051, 14.352, 18.181], [-9.437, 7.81, 18.215], [-0.94, 7.16, 18.124], [-14.019, 12.392, 18.184], [-7.474, 9.778, 18.216], [-0.219, 2.51, 18.659], [-9.345, 11.659, 18.736], [-2.812, 9.027, 18.664], [1.735, 4.459, 18.671], [-11.304, 9.68, 18.72], [-4.773, 7.066, 18.667], [-2.666, 2.979, 19.741], [-11.783, 12.107, 19.796], [-5.248, 9.518, 19.798], [-0.685, 4.929, 19.727], [-9.823, 14.073, 19.807], [-7.196, 7.526, 19.758], [-4.523, 4.848, 20.271], [1.999, 2.26, 20.306], [-7.142, 11.423, 20.36], [-2.571, 6.826, 20.309], [0.044, 0.28, 20.303], [-9.09, 9.448, 20.351], [-4.989, 7.273, 21.338], [1.51, 4.708, 21.355], [-11.514, 9.944, 21.433], [-6.926, 5.34, 21.355], [-0.451, 2.736, 21.344], [-9.589, 11.866, 21.455]]}}, {"contact_face": "(10-10)", "contact_strains_percent": [0.8, -5.2], "area_angstrom2": 92.2, "formula": "Ge55Ir63Mo16Si62", "electron_barrier_eV": 0.82, "hole_barrier_eV": 0.22, "interface_energy_J_per_m2": 0.22, "rough_electron_barriers_at_the_semiconductors_upper_and_lower_faces_from_the_field_in_its_middle_eV": [0.99, 0.64], "k_mesh": [6, 2, 1], "largest_force_eV_per_angstrom": 0.078, "relaxation_settled": true, "thickest_mixed_layer_angstrom": 3.1, "contact_atoms": 79, "contact_atoms_over_3.6_angstrom_from_the_semiconductors": 32, "structure_from_the_learned_potential": {"lattice_angstrom": [[3.921, 3.921, 0.0], [-11.762, 11.762, 0.0], [-0.364, 3.865, 37.869]], "species": ["Mo", "Ir", "Mo", "Mo", "Ir", "Mo", "Ir", "Ir", "Ir", "Ir", "Ir", "Ir", "Ir", "Ir", "Ir", "Ir", "Si", "Si", "Si", "Si", "Si", "Si", "Si", "Ge", "Ge", "Ir", "Ir", "Ir", "Ir", "Ir", "Ir", "Ge", "Ge", "Ge", "Ge", "Ge", "Si", "Si", "Si", "Si", "Si", "Si", "Ge", "Ge", "Ge", "Ge", "Ge", "Ge", "Si", "Si", "Si", "Si", "Si", "Si", "Ge", "Ge", "Ge", "Ge", "Ge", "Ge", "Si", "Si", "Si", "Si", "Si", "Si", "Ge", "Ge", "Ge", "Ge", "Ge", "Ge", "Si", "Si", "Si", "Si", "Si", "Si", "Ge", "Ge", "Ge", "Ge", "Ge", "Ge", "Si", "Si", "Si", "Si", "Si", "Si", "Ge", "Ge", "Ge", "Ge", "Ge", "Ge", "Si", "Si", "Si", "Si", "Si", "Si", "Ge", "Ge", "Ge", "Ge", "Ge", "Ge", "Si", "Si", "Si", "Si", "Si", "Si", "Ge", "Ge", "Ge", "Ge", "Ge", "Ge", "Si", "Si", "Si", "Si", "Si", "Si", "Ge", "Ir", "Ge", "Ir", "Si", "Ir", "Ge", "Ir", "Ir", "Ge", "Ge", "Si", "Si", "Si", "Ge", "Ir", "Ir", "Ir", "Ir", "Si", "Si", "Si", "Ir", "Ir", "Ir", "Ir", "Ir", "Ir", "Ir", "Ir", "Mo", "Ir", "Mo", "Ir", "Mo", "Mo", "Ir", "Ir", "Ir", "Ir", "Ir", "Ir", "Mo", "Mo", "Mo", "Mo", "Ir", "Ir", "Ir", "Ir", "Ir", "Ir", "Ir", "Ir", "Ir", "Ir", "Ir", "Ir", "Ir", "Ir", "Ir", "Ir", "Mo", "Mo", "Mo", "Mo", "Ir", "Ir", "Ir", "Ir"], "cartesian_positions_angstrom": [[-7.736, 15.401, -14.918], [-9.738, 13.447, -14.833], [-4.945, 12.555, -14.85], [-1.913, 9.6, -14.852], [-3.881, 7.648, -14.81], [1.102, 6.614, -14.82], [-0.9, 4.618, -14.743], [-6.861, 10.666, -14.722], [-1.41, 7.191, -14.017], [-3.409, 5.156, -13.99], [-4.341, 10.118, -13.954], [-6.344, 8.102, -13.942], [1.631, 4.143, -13.93], [-9.368, 10.983, -13.832], [-0.365, 2.142, -13.631], [-7.574, 13.184, -13.25], [-0.299, 5.685, -12.668], [-5.908, 11.436, -12.605], [-4.616, 6.768, -12.59], [-7.582, 9.472, -12.522], [-2.018, 3.897, -12.494], [-2.87, 8.45, -12.47], [3.565, 3.696, -12.479], [0.828, 3.344, -11.697], [-9.258, 12.225, -11.672], [-2.383, 6.171, -11.579], [-5.411, 9.324, -11.507], [1.652, 5.701, -11.485], [-5.621, 13.4, -11.278], [-2.558, 10.376, -11.258], [0.338, 1.258, -10.676], [-4.249, 5.294, -10.303], [-4.52, 11.423, -10.303], [-0.166, 6.757, -10.254], [-7.839, 14.512, -10.038], [-8.021, 10.884, -9.792], [-6.021, 9.666, -9.221], [-1.538, 1.849, -9.226], [-2.053, 5.957, -9.12], [1.856, 1.938, -9.027], [-2.14, 9.877, -8.999], [-6.0, 13.621, -8.856], [-1.916, 3.877, -7.81], [1.918, 3.95, -7.666], [-2.102, 7.87, -7.65], [-5.802, 11.615, -7.594], [-9.688, 11.805, -7.563], [-5.89, 7.87, -7.603], [-7.811, 7.844, -6.208], [-7.765, 11.745, -6.192], [-0.003, 7.834, -6.349], [-3.961, 7.849, -6.205], [-0.015, -0.009, -6.273], [-0.035, 3.944, -6.278], [-7.841, 9.802, -4.852], [-7.841, 13.722, -4.852], [-3.921, 5.881, -4.852], [-3.921, 9.802, -4.852], [0.0, 1.96, -4.852], [0.0, 5.881, -4.852], [-5.881, 5.881, -3.465], [-5.881, 9.802, -3.465], [1.96, 5.881, -3.465], [-1.96, 5.881, -3.465], [-9.802, 9.802, -3.465], [1.96, 1.96, -3.465], [-5.881, 7.841, -2.079], [-5.881, 11.762, -2.079], [-1.96, 3.921, -2.079], [-1.96, 7.841, -2.079], [-9.802, 11.762, -2.079], [1.96, 3.921, -2.079], [0.0, 7.841, -0.693], [-3.921, 7.841, -0.693], [0.0, 0.0, -0.693], [0.0, 3.921, -0.693], [-3.921, 11.762, -0.693], [-7.841, 11.762, -0.693], [-3.921, 5.881, 0.693], [-3.921, 9.802, 0.693], [0.0, 1.96, 0.693], [0.0, 5.881, 0.693], [-7.841, 9.802, 0.693], [-7.841, 13.722, 0.693], [1.96, 5.881, 2.079], [-1.96, 5.881, 2.079], [-9.802, 9.802, 2.079], [1.96, 1.96, 2.079], [-5.881, 5.881, 2.079], [-5.881, 9.802, 2.079], [-1.96, 3.921, 3.465], [-1.96, 7.841, 3.465], [-9.802, 11.762, 3.465], [1.96, 3.921, 3.465], [-5.881, 7.841, 3.465], [-5.881, 11.762, 3.465], [0.0, 0.0, 4.852], [0.0, 3.921, 4.852], [-3.921, 11.762, 4.852], [-7.841, 11.762, 4.852], [0.0, 7.841, 4.852], [-3.921, 7.841, 4.852], [-0.039, 1.97, 6.22], [0.031, 5.867, 6.266], [-7.829, 9.8, 6.239], [-7.84, 13.713, 6.24], [-3.932, 5.879, 6.247], [-3.912, 9.809, 6.261], [1.911, 1.987, 7.572], [-1.957, 5.886, 7.614], [-5.865, 13.703, 7.637], [-5.882, 9.774, 7.655], [-5.875, 5.881, 7.685], [-1.928, 1.918, 7.712], [-9.801, 11.796, 8.919], [-1.985, 3.948, 9.016], [-5.829, 11.742, 9.021], [-1.989, 7.816, 9.033], [2.067, 3.818, 9.081], [-5.794, 7.837, 9.099], [-7.875, 12.256, 10.223], [0.027, 3.864, 10.314], [-3.962, 4.132, 10.425], [-3.857, 11.598, 10.446], [-3.837, 7.963, 10.61], [-8.082, 14.625, 10.804], [-8.083, 9.973, 11.488], [-10.058, 11.904, 11.476], [0.282, 5.925, 11.588], [-4.71, 5.947, 11.666], [0.203, 1.961, 11.739], [-3.567, 9.869, 12.073], [-5.834, 10.503, 12.533], [2.462, 2.751, 12.89], [-1.715, 2.012, 13.177], [-2.987, 6.21, 13.267], [-7.025, 8.094, 13.276], [-6.926, 14.318, 13.41], [-1.239, 8.444, 13.493], [-8.927, 12.315, 13.66], [0.164, 3.627, 13.695], [-0.635, 6.103, 13.948], [-4.725, 7.952, 14.042], [-8.553, 9.933, 14.02], [-6.634, 12.004, 14.194], [-2.779, 3.783, 14.449], [-3.341, 9.736, 14.474], [3.259, 4.345, 14.508], [-4.201, 5.626, 15.519], [-10.246, 11.552, 15.586], [-2.308, 7.619, 15.588], [-8.25, 13.484, 15.775], [-7.11, 8.478, 15.778], [0.648, 4.618, 15.87], [-1.263, 2.654, 15.894], [-5.189, 10.446, 15.85], [-7.681, 10.984, 16.505], [-5.689, 12.974, 16.521], [-1.794, 5.188, 16.625], [0.109, 7.1, 16.615], [1.154, 2.158, 16.693], [-4.695, 8.001, 16.71], [-2.686, 9.991, 16.727], [3.099, 4.11, 16.797], [-6.203, 9.522, 18.223], [-9.116, 12.432, 18.223], [-0.336, 3.649, 18.247], [-3.26, 6.574, 18.296], [-4.241, 11.498, 18.168], [-7.143, 14.391, 18.213], [1.624, 5.622, 18.24], [-1.29, 8.534, 18.238], [-8.641, 9.999, 19.04], [0.19, 1.184, 19.047], [-2.786, 4.126, 19.054], [-5.715, 7.077, 19.08], [-6.667, 11.969, 19.026], [2.138, 3.145, 19.06], [-0.819, 6.086, 19.054], [-3.74, 9.048, 19.062], [-5.208, 10.518, 20.681], [-8.137, 13.454, 20.654], [0.672, 4.636, 20.647], [-2.265, 7.558, 20.682], [-7.174, 8.559, 20.687], [-10.115, 11.484, 20.668], [-1.298, 2.64, 20.646], [-4.247, 5.584, 20.699], [-5.713, 12.991, 21.537], [3.119, 4.137, 21.546], [0.178, 7.046, 21.556], [-2.759, 10.012, 21.522], [-7.668, 11.028, 21.481], [1.174, 2.175, 21.393], [-1.782, 5.089, 21.443], [-4.707, 8.047, 21.491]]}, "structure_relaxed_in_r2scan": {"lattice_angstrom": [[3.921, 3.921, 0.0], [-11.762, 11.762, 0.0], [-0.368, 3.898, 37.83]], "species": ["Mo", "Ir", "Mo", "Mo", "Ir", "Mo", "Ir", "Ir", "Ir", "Ir", "Ir", "Ir", "Ir", "Ir", "Ir", "Ir", "Si", "Si", "Si", "Si", "Si", "Si", "Si", "Ge", "Ge", "Ir", "Ir", "Ir", "Ir", "Ir", "Ir", "Ge", "Ge", "Ge", "Ge", "Ge", "Si", "Si", "Si", "Si", "Si", "Si", "Ge", "Ge", "Ge", "Ge", "Ge", "Ge", "Si", "Si", "Si", "Si", "Si", "Si", "Ge", "Ge", "Ge", "Ge", "Ge", "Ge", "Si", "Si", "Si", "Si", "Si", "Si", "Ge", "Ge", "Ge", "Ge", "Ge", "Ge", "Si", "Si", "Si", "Si", "Si", "Si", "Ge", "Ge", "Ge", "Ge", "Ge", "Ge", "Si", "Si", "Si", "Si", "Si", "Si", "Ge", "Ge", "Ge", "Ge", "Ge", "Ge", "Si", "Si", "Si", "Si", "Si", "Si", "Ge", "Ge", "Ge", "Ge", "Ge", "Ge", "Si", "Si", "Si", "Si", "Si", "Si", "Ge", "Ge", "Ge", "Ge", "Ge", "Ge", "Si", "Si", "Si", "Si", "Si", "Si", "Ge", "Ir", "Ge", "Ir", "Si", "Ir", "Ge", "Ir", "Ir", "Ge", "Ge", "Si", "Si", "Si", "Ge", "Ir", "Ir", "Ir", "Ir", "Si", "Si", "Si", "Ir", "Ir", "Ir", "Ir", "Ir", "Ir", "Ir", "Ir", "Mo", "Ir", "Mo", "Ir", "Mo", "Mo", "Ir", "Ir", "Ir", "Ir", "Ir", "Ir", "Mo", "Mo", "Mo", "Mo", "Ir", "Ir", "Ir", "Ir", "Ir", "Ir", "Ir", "Ir", "Ir", "Ir", "Ir", "Ir", "Ir", "Ir", "Ir", "Ir", "Mo", "Mo", "Mo", "Mo", "Ir", "Ir", "Ir", "Ir"], "cartesian_positions_angstrom": [[-7.756, 15.456, -14.913], [-9.784, 13.451, -14.859], [-4.952, 12.539, -14.811], [-1.914, 9.588, -14.829], [-3.868, 7.635, -14.764], [1.142, 6.584, -14.839], [-0.9, 4.591, -14.73], [-6.841, 10.629, -14.682], [-1.379, 7.177, -14.012], [-3.425, 5.119, -13.993], [-4.305, 10.123, -13.933], [-6.346, 8.08, -13.908], [1.608, 4.146, -13.903], [-9.358, 10.993, -13.836], [-0.366, 2.129, -13.485], [-7.596, 13.2, -13.28], [-0.274, 5.659, -12.656], [-5.928, 11.428, -12.6], [-4.615, 6.78, -12.577], [-7.598, 9.509, -12.54], [-2.003, 3.888, -12.498], [-2.864, 8.449, -12.468], [3.535, 3.634, -12.463], [0.877, 3.371, -11.639], [-9.305, 12.248, -11.73], [-2.39, 6.155, -11.61], [-5.403, 9.337, -11.506], [1.638, 5.731, -11.411], [-5.627, 13.367, -11.286], [-2.529, 10.352, -11.213], [0.326, 1.253, -10.702], [-4.23, 5.278, -10.258], [-4.509, 11.414, -10.312], [-0.188, 6.766, -10.212], [-7.845, 14.509, -10.004], [-8.062, 10.93, -9.833], [-6.099, 9.664, -9.225], [-1.527, 1.871, -9.175], [-2.077, 5.965, -9.11], [1.842, 1.945, -9.023], [-2.074, 9.893, -8.936], [-6.006, 13.619, -8.877], [-1.929, 3.884, -7.797], [1.913, 3.957, -7.659], [-2.084, 7.87, -7.633], [-5.802, 11.627, -7.601], [-9.715, 11.818, -7.574], [-5.872, 7.9, -7.577], [-7.806, 7.843, -6.202], [-7.782, 11.735, -6.206], [-0.006, 7.833, -6.326], [-3.945, 7.854, -6.187], [-0.02, -0.01, -6.261], [-0.037, 3.948, -6.26], [-7.841, 9.802, -4.852], [-7.841, 13.722, -4.852], [-3.921, 5.881, -4.852], [-3.921, 9.802, -4.852], [0.0, 1.96, -4.852], [0.0, 5.881, -4.852], [-5.881, 5.881, -3.465], [-5.881, 9.802, -3.465], [1.96, 5.881, -3.465], [-1.96, 5.881, -3.465], [-9.802, 9.802, -3.465], [1.96, 1.96, -3.465], [-5.881, 7.841, -2.079], [-5.881, 11.762, -2.079], [-1.96, 3.921, -2.079], [-1.96, 7.841, -2.079], [-9.802, 11.762, -2.079], [1.96, 3.921, -2.079], [0.0, 7.841, -0.693], [-3.921, 7.841, -0.693], [0.0, 0.0, -0.693], [0.0, 3.921, -0.693], [-3.921, 11.762, -0.693], [-7.841, 11.762, -0.693], [-3.921, 5.881, 0.693], [-3.921, 9.802, 0.693], [0.0, 1.96, 0.693], [0.0, 5.881, 0.693], [-7.841, 9.802, 0.693], [-7.841, 13.722, 0.693], [1.96, 5.881, 2.079], [-1.96, 5.881, 2.079], [-9.802, 9.802, 2.079], [1.96, 1.96, 2.079], [-5.881, 5.881, 2.079], [-5.881, 9.802, 2.079], [-1.96, 3.921, 3.465], [-1.96, 7.841, 3.465], [-9.802, 11.762, 3.465], [1.96, 3.921, 3.465], [-5.881, 7.841, 3.465], [-5.881, 11.762, 3.465], [0.0, 0.0, 4.852], [0.0, 3.921, 4.852], [-3.921, 11.762, 4.852], [-7.841, 11.762, 4.852], [0.0, 7.841, 4.852], [-3.921, 7.841, 4.852], [-0.041, 1.972, 6.211], [0.038, 5.865, 6.253], [-7.831, 9.795, 6.241], [-7.845, 13.702, 6.255], [-3.922, 5.88, 6.232], [-3.916, 9.81, 6.256], [1.893, 1.974, 7.573], [-1.946, 5.872, 7.585], [-5.862, 13.673, 7.648], [-5.883, 9.754, 7.663], [-5.872, 5.877, 7.642], [-1.924, 1.925, 7.69], [-9.809, 11.772, 8.93], [-1.986, 3.954, 9.003], [-5.818, 11.71, 9.048], [-1.987, 7.815, 8.982], [2.072, 3.828, 9.059], [-5.803, 7.793, 9.107], [-7.879, 12.311, 10.184], [0.03, 3.897, 10.291], [-3.963, 4.125, 10.378], [-3.859, 11.562, 10.484], [-3.792, 7.933, 10.578], [-8.071, 14.659, 10.759], [-8.013, 9.976, 11.464], [-10.034, 11.933, 11.476], [0.298, 5.958, 11.577], [-4.745, 5.955, 11.584], [0.213, 2.01, 11.72], [-3.494, 9.775, 12.135], [-5.802, 10.456, 12.556], [2.459, 2.739, 12.866], [-1.721, 2.021, 13.192], [-2.959, 6.142, 13.118], [-7.073, 8.066, 13.326], [-6.935, 14.263, 13.365], [-1.373, 8.509, 13.476], [-8.888, 12.319, 13.631], [0.203, 3.639, 13.667], [-0.673, 6.167, 13.96], [-4.727, 7.78, 13.915], [-8.568, 9.968, 14.029], [-6.625, 11.992, 14.23], [-2.793, 3.827, 14.411], [-3.549, 9.629, 14.526], [3.308, 4.347, 14.456], [-4.204, 5.622, 15.512], [-10.243, 11.581, 15.539], [-2.327, 7.632, 15.655], [-8.241, 13.508, 15.761], [-7.102, 8.536, 15.79], [0.643, 4.604, 15.843], [-1.254, 2.712, 15.867], [-5.187, 10.527, 15.938], [-7.697, 11.007, 16.509], [-5.706, 13.044, 16.504], [-1.774, 5.197, 16.566], [0.117, 7.099, 16.582], [1.156, 2.176, 16.66], [-4.732, 8.038, 16.648], [-2.696, 10.043, 16.69], [3.103, 4.141, 16.749], [-6.208, 9.556, 18.243], [-9.117, 12.474, 18.22], [-0.33, 3.674, 18.222], [-3.261, 6.608, 18.206], [-4.229, 11.534, 18.174], [-7.154, 14.43, 18.22], [1.634, 5.643, 18.21], [-1.292, 8.56, 18.186], [-8.653, 10.022, 19.018], [0.194, 1.219, 19.024], [-2.791, 4.153, 19.003], [-5.702, 7.119, 19.025], [-6.664, 12.008, 18.999], [2.134, 3.179, 19.032], [-0.825, 6.116, 19.005], [-3.747, 9.066, 19.022], [-5.201, 10.556, 20.671], [-8.129, 13.476, 20.634], [0.68, 4.673, 20.638], [-2.267, 7.604, 20.658], [-7.172, 8.586, 20.682], [-10.096, 11.514, 20.65], [-1.301, 2.664, 20.631], [-4.245, 5.631, 20.644], [-5.712, 13.016, 21.535], [3.134, 4.162, 21.534], [0.183, 7.096, 21.488], [-2.754, 10.044, 21.501], [-7.666, 11.057, 21.465], [1.18, 2.209, 21.386], [-1.78, 5.127, 21.359], [-4.702, 8.078, 21.457]]}}, {"contact_face": "(10-10)", "contact_strains_percent": [2.4, -6.7], "area_angstrom2": 92.2, "formula": "Ge53Ir69Mo17Si61", "electron_barrier_eV": 0.85, "hole_barrier_eV": 0.18, "interface_energy_J_per_m2": -0.12, "depth_of_the_deepest_atom_whose_bonding_differs_from_the_bulks_angstrom": 4.2, "k_mesh": [4, 4, 1], "largest_force_eV_per_angstrom": 0.083, "relaxation_settled": true, "thickest_mixed_layer_angstrom": 4.8, "contact_atoms": 86, "contact_atoms_over_3.6_angstrom_from_the_semiconductors": 31, "structure_from_the_learned_potential": {"lattice_angstrom": [[3.921, 7.841, 0.0], [-7.841, 7.841, 0.0], [3.651, -4.637, 38.017]], "species": ["Ir", "Ir", "Ir", "Ir", "Mo", "Mo", "Mo", "Mo", "Ir", "Ir", "Ir", "Ir", "Ir", "Ir", "Ir", "Ir", "Si", "Si", "Ir", "Si", "Ir", "Si", "Ir", "Ir", "Ir", "Si", "Si", "Si", "Mo", "Ir", "Ir", "Ir", "Ir", "Ge", "Ge", "Ge", "Ir", "Ge", "Si", "Ir", "Ge", "Ge", "Si", "Ir", "Si", "Si", "Si", "Si", "Ge", "Ge", "Ge", "Ge", "Ge", "Ge", "Si", "Si", "Si", "Si", "Si", "Si", "Ge", "Ge", "Ge", "Ge", "Ge", "Ge", "Si", "Si", "Si", "Si", "Si", "Si", "Ge", "Ge", "Ge", "Ge", "Ge", "Ge", "Si", "Si", "Si", "Si", "Si", "Si", "Ge", "Ge", "Ge", "Ge", "Ge", "Ge", "Si", "Si", "Si", "Si", "Si", "Si", "Ge", "Ge", "Ge", "Ge", "Ge", "Ge", "Si", "Si", "Si", "Si", "Si", "Si", "Ge", "Ge", "Ge", "Ge", "Ge", "Ge", "Si", "Si", "Si", "Si", "Si", "Si", "Ge", "Ge", "Ge", "Ge", "Ge", "Ge", "Ge", "Si", "Si", "Ge", "Ir", "Ir", "Si", "Ir", "Si", "Si", "Ir", "Si", "Ir", "Ge", "Ir", "Si", "Ge", "Si", "Ir", "Si", "Ir", "Ir", "Ge", "Ir", "Si", "Si", "Ir", "Ir", "Ir", "Ir", "Ir", "Ir", "Ir", "Si", "Mo", "Mo", "Mo", "Ir", "Ir", "Ir", "Ir", "Mo", "Ir", "Ir", "Ir", "Ir", "Mo", "Mo", "Mo", "Mo", "Ir", "Ir", "Ir", "Ir", "Ir", "Ir", "Ir", "Ir", "Ir", "Ir", "Ir", "Ir", "Ir", "Ir", "Ir", "Ir", "Mo", "Mo", "Mo", "Mo", "Ir", "Ir", "Ir", "Ir"], "cartesian_positions_angstrom": [[-2.788, 14.082, -15.705], [-1.777, 4.323, -15.74], [-4.737, 10.17, -15.721], [0.185, 8.247, -15.691], [-4.206, 5.305, -15.651], [2.593, 7.231, -15.614], [-2.236, 9.267, -15.608], [0.66, 3.354, -15.551], [-1.525, 1.859, -14.854], [-0.018, 10.73, -14.877], [-5.0, 12.644, -14.845], [-4.482, 7.748, -14.754], [-1.994, 6.82, -14.822], [0.455, 5.828, -14.734], [-6.992, 8.668, -14.83], [-2.533, 11.64, -14.697], [-5.811, 6.055, -13.527], [-5.432, 9.857, -13.478], [-1.866, 3.829, -13.173], [1.638, 8.133, -12.931], [-0.667, 8.767, -13.085], [-3.015, 8.262, -12.972], [-4.154, 14.598, -13.074], [-3.577, 5.937, -12.833], [1.099, 3.998, -12.888], [-0.935, 6.029, -12.717], [-0.502, 11.332, -12.626], [-4.274, 12.219, -12.621], [-0.21, 1.71, -12.5], [-2.808, 10.429, -12.05], [-2.043, 13.116, -11.254], [1.239, 10.063, -11.196], [-5.62, 9.844, -11.111], [-0.649, 3.839, -10.997], [-6.89, 7.632, -10.996], [-0.525, 8.441, -10.512], [0.071, 6.077, -10.508], [-3.665, 6.286, -10.373], [-3.783, 8.714, -10.391], [2.447, 7.703, -10.5], [-0.478, 11.394, -10.041], [-3.864, 11.642, -9.984], [2.095, 5.639, -9.309], [-2.15, 9.832, -9.231], [-1.238, 1.91, -9.16], [-5.769, 5.901, -8.931], [-1.692, 5.894, -8.981], [-6.593, 9.891, -8.953], [2.05, 7.74, -7.786], [-1.959, 7.942, -7.654], [-1.933, 3.844, -7.674], [-1.971, 11.698, -7.548], [-5.942, 7.934, -7.631], [1.871, 3.948, -7.566], [-0.021, -0.025, -6.248], [-0.06, 3.945, -6.197], [0.049, 7.848, -6.335], [-3.878, 3.906, -6.243], [-3.931, 7.858, -6.272], [-3.973, 11.757, -6.225], [0.0, 1.96, -4.852], [0.0, 5.881, -4.852], [0.0, 9.802, -4.852], [-3.921, 5.881, -4.852], [-3.921, 9.802, -4.852], [-3.921, 13.722, -4.852], [-1.96, 13.722, -3.465], [-5.881, 9.802, -3.465], [1.96, 5.881, -3.465], [1.96, 9.802, -3.465], [-1.96, 5.881, -3.465], [-1.96, 9.802, -3.465], [-5.881, 7.841, -2.079], [1.96, 3.921, -2.079], [1.96, 7.841, -2.079], [-1.96, 3.921, -2.079], [-1.96, 7.841, -2.079], [-1.96, 11.762, -2.079], [-3.921, 3.921, -0.693], [-3.921, 7.841, -0.693], [-3.921, 11.762, -0.693], [0.0, 0.0, -0.693], [0.0, 3.921, -0.693], [0.0, 7.841, -0.693], [-3.921, 5.881, 0.693], [-3.921, 9.802, 0.693], [-3.921, 13.722, 0.693], [0.0, 1.96, 0.693], [0.0, 5.881, 0.693], [0.0, 9.802, 0.693], [1.96, 9.802, 2.079], [-1.96, 5.881, 2.079], [-1.96, 9.802, 2.079], [-5.881, 5.881, 2.079], [-5.881, 9.802, 2.079], [1.96, 5.881, 2.079], [-1.96, 3.921, 3.465], [-1.96, 7.841, 3.465], [-1.96, 11.762, 3.465], [-5.881, 7.841, 3.465], [1.96, 3.921, 3.465], [1.96, 7.841, 3.465], [0.0, 0.0, 4.852], [0.0, 3.921, 4.852], [0.0, 7.841, 4.852], [-3.921, 3.921, 4.852], [-3.921, 7.841, 4.852], [-3.921, 11.762, 4.852], [0.035, 1.942, 6.194], [-0.021, 5.902, 6.264], [-0.068, 9.785, 6.289], [-3.9, 5.862, 6.205], [-3.898, 9.809, 6.232], [-3.894, 13.748, 6.291], [1.99, 9.732, 7.552], [1.944, 5.984, 7.659], [-2.004, 5.895, 7.663], [-5.86, 9.778, 7.632], [-2.039, 9.752, 7.777], [-1.869, 13.728, 7.66], [-5.833, 11.81, 8.954], [-1.818, 3.849, 8.925], [-1.862, 11.8, 9.086], [-5.192, 7.827, 9.006], [-2.5, 7.754, 9.17], [1.798, 7.9, 9.193], [0.088, 1.47, 9.663], [-4.545, 14.727, 11.088], [0.148, 11.0, 10.256], [-3.862, 12.287, 10.482], [0.168, 3.828, 10.63], [0.162, 8.732, 10.942], [0.246, 6.218, 11.016], [-6.352, 8.098, 11.261], [-5.69, 10.358, 11.268], [-1.781, 4.704, 11.595], [-1.977, 7.101, 11.604], [-4.284, 7.304, 11.805], [-4.062, 4.962, 11.786], [-1.702, 9.474, 12.515], [-4.077, 11.16, 12.727], [1.333, 9.398, 12.798], [0.436, 1.226, 13.192], [1.323, 4.316, 12.898], [1.603, 6.823, 12.882], [-1.754, 11.881, 13.238], [-0.888, 3.231, 13.325], [-5.746, 6.384, 13.495], [-4.157, 13.584, 13.624], [-3.651, 8.55, 13.749], [-0.769, 6.923, 13.637], [-3.066, 4.208, 13.747], [-0.287, 10.1, 14.652], [0.215, 5.146, 14.99], [-5.255, 11.849, 15.147], [2.117, 8.916, 15.004], [-2.84, 10.842, 15.148], [-7.199, 7.918, 15.241], [-2.394, 6.095, 15.17], [-4.683, 7.09, 15.417], [0.409, 2.594, 15.889], [-0.667, 12.403, 15.94], [2.343, 6.535, 15.968], [-0.124, 7.606, 15.905], [-1.998, 3.584, 15.918], [-4.971, 9.379, 16.018], [-3.013, 13.335, 16.067], [-2.443, 8.556, 16.089], [-1.537, 10.463, 17.575], [-3.547, 6.546, 17.579], [-0.59, 0.656, 17.544], [1.362, 4.567, 17.496], [0.891, 9.492, 17.438], [-1.073, 5.564, 17.472], [-6.007, 7.51, 17.643], [-4.032, 11.415, 17.53], [-3.283, 4.076, 18.318], [-1.311, 7.989, 18.411], [-6.227, 9.976, 18.389], [-4.284, 13.874, 18.373], [-0.806, 3.12, 18.336], [1.153, 7.039, 18.328], [-3.749, 8.994, 18.382], [-1.793, 12.901, 18.407], [-0.352, 9.965, 19.947], [-2.316, 6.027, 19.954], [-7.224, 8.027, 19.948], [-5.258, 11.935, 19.98], [2.108, 9.0, 19.947], [0.168, 5.081, 19.918], [-4.731, 7.03, 19.972], [-2.781, 10.95, 19.954], [-2.056, 3.588, 20.772], [-0.099, 7.501, 20.836], [-4.983, 9.487, 20.822], [-3.024, 13.405, 20.756], [0.391, 2.644, 20.794], [2.352, 6.555, 20.805], [-2.549, 8.49, 20.768], [-4.504, 4.572, 20.794]]}, "structure_relaxed_in_r2scan": {"lattice_angstrom": [[3.921, 7.841, 0.0], [-7.841, 7.841, 0.0], [3.486, -4.632, 38.043]], "species": ["Ir", "Ir", "Ir", "Ir", "Mo", "Mo", "Mo", "Mo", "Ir", "Ir", "Ir", "Ir", "Ir", "Ir", "Ir", "Ir", "Si", "Si", "Ir", "Si", "Ir", "Si", "Ir", "Ir", "Ir", "Si", "Si", "Si", "Mo", "Ir", "Ir", "Ir", "Ir", "Ge", "Ge", "Ge", "Ir", "Ge", "Si", "Ir", "Ge", "Ge", "Si", "Ir", "Si", "Si", "Si", "Si", "Ge", "Ge", "Ge", "Ge", "Ge", "Ge", "Si", "Si", "Si", "Si", "Si", "Si", "Ge", "Ge", "Ge", "Ge", "Ge", "Ge", "Si", "Si", "Si", "Si", "Si", "Si", "Ge", "Ge", "Ge", "Ge", "Ge", "Ge", "Si", "Si", "Si", "Si", "Si", "Si", "Ge", "Ge", "Ge", "Ge", "Ge", "Ge", "Si", "Si", "Si", "Si", "Si", "Si", "Ge", "Ge", "Ge", "Ge", "Ge", "Ge", "Si", "Si", "Si", "Si", "Si", "Si", "Ge", "Ge", "Ge", "Ge", "Ge", "Ge", "Si", "Si", "Si", "Si", "Si", "Si", "Ge", "Ge", "Ge", "Ge", "Ge", "Ge", "Ge", "Si", "Si", "Ge", "Ir", "Ir", "Si", "Ir", "Si", "Si", "Ir", "Si", "Ir", "Ge", "Ir", "Si", "Ge", "Si", "Ir", "Si", "Ir", "Ir", "Ge", "Ir", "Si", "Si", "Ir", "Ir", "Ir", "Ir", "Ir", "Ir", "Ir", "Si", "Mo", "Mo", "Mo", "Ir", "Ir", "Ir", "Ir", "Mo", "Ir", "Ir", "Ir", "Ir", "Mo", "Mo", "Mo", "Mo", "Ir", "Ir", "Ir", "Ir", "Ir", "Ir", "Ir", "Ir", "Ir", "Ir", "Ir", "Ir", "Ir", "Ir", "Ir", "Ir", "Mo", "Mo", "Mo", "Mo", "Ir", "Ir", "Ir", "Ir"], "cartesian_positions_angstrom": [[-2.633, 14.012, -15.834], [-1.654, 4.299, -15.812], [-4.621, 10.142, -15.717], [0.292, 8.321, -15.678], [-4.09, 5.29, -15.711], [2.751, 7.212, -15.666], [-2.141, 9.208, -15.639], [0.783, 3.374, -15.523], [-1.395, 1.85, -14.911], [0.184, 10.838, -14.7], [-4.828, 12.657, -14.826], [-4.369, 7.703, -14.762], [-1.851, 6.774, -14.774], [0.666, 5.897, -14.661], [-6.899, 8.582, -14.776], [-2.428, 11.6, -14.697], [-5.878, 6.112, -13.553], [-5.304, 9.777, -13.434], [-1.47, 3.891, -13.198], [1.622, 8.105, -13.3], [-0.675, 8.723, -13.075], [-2.976, 8.069, -12.91], [-4.263, 14.618, -12.871], [-3.56, 5.754, -12.96], [1.312, 3.971, -12.885], [-0.702, 6.142, -12.671], [-0.605, 11.223, -12.519], [-4.102, 12.195, -12.617], [-0.127, 1.654, -12.46], [-2.834, 10.247, -12.082], [-2.033, 12.966, -11.343], [1.34, 10.009, -11.433], [-5.619, 9.772, -11.06], [-0.36, 3.737, -10.912], [-6.932, 7.569, -10.826], [-0.326, 8.415, -10.486], [0.17, 6.006, -10.413], [-3.657, 6.176, -10.439], [-3.754, 8.644, -10.351], [2.436, 7.769, -10.22], [-0.227, 11.322, -9.992], [-3.85, 11.525, -9.999], [2.272, 5.517, -9.43], [-2.056, 9.814, -9.294], [-1.069, 2.034, -9.176], [-5.716, 5.939, -9.013], [-1.69, 5.861, -9.011], [-6.474, 9.917, -8.852], [2.05, 7.726, -7.725], [-1.955, 7.938, -7.694], [-1.95, 3.827, -7.678], [-2.008, 11.72, -7.623], [-5.902, 7.928, -7.604], [1.901, 4.021, -7.521], [0.008, -0.031, -6.23], [-0.061, 3.945, -6.195], [0.02, 7.835, -6.319], [-3.926, 3.902, -6.258], [-3.897, 7.847, -6.255], [-3.939, 11.774, -6.208], [0.0, 1.96, -4.852], [0.0, 5.881, -4.852], [0.0, 9.802, -4.852], [-3.921, 5.881, -4.852], [-3.921, 9.802, -4.852], [-3.921, 13.722, -4.852], [-1.96, 13.722, -3.465], [-5.881, 9.802, -3.465], [1.96, 5.881, -3.465], [1.96, 9.802, -3.465], [-1.96, 5.881, -3.465], [-1.96, 9.802, -3.465], [-5.881, 7.841, -2.079], [1.96, 3.921, -2.079], [1.96, 7.841, -2.079], [-1.96, 3.921, -2.079], [-1.96, 7.841, -2.079], [-1.96, 11.762, -2.079], [-3.921, 3.921, -0.693], [-3.921, 7.841, -0.693], [-3.921, 11.762, -0.693], [0.0, 0.0, -0.693], [0.0, 3.921, -0.693], [0.0, 7.841, -0.693], [-3.921, 5.881, 0.693], [-3.921, 9.802, 0.693], [-3.921, 13.722, 0.693], [0.0, 1.96, 0.693], [0.0, 5.881, 0.693], [0.0, 9.802, 0.693], [1.96, 9.802, 2.079], [-1.96, 5.881, 2.079], [-1.96, 9.802, 2.079], [-5.881, 5.881, 2.079], [-5.881, 9.802, 2.079], [1.96, 5.881, 2.079], [-1.96, 3.921, 3.465], [-1.96, 7.841, 3.465], [-1.96, 11.762, 3.465], [-5.881, 7.841, 3.465], [1.96, 3.921, 3.465], [1.96, 7.841, 3.465], [0.0, 0.0, 4.852], [0.0, 3.921, 4.852], [0.0, 7.841, 4.852], [-3.921, 3.921, 4.852], [-3.921, 7.841, 4.852], [-3.921, 11.762, 4.852], [0.023, 1.947, 6.195], [-0.021, 5.9, 6.268], [-0.066, 9.795, 6.267], [-3.909, 5.864, 6.208], [-3.891, 9.802, 6.212], [-3.89, 13.75, 6.283], [1.97, 9.736, 7.532], [1.956, 5.977, 7.641], [-2.007, 5.864, 7.657], [-5.846, 9.793, 7.602], [-2.035, 9.752, 7.735], [-1.882, 13.744, 7.659], [-5.844, 11.808, 8.942], [-1.828, 3.829, 8.933], [-1.866, 11.784, 9.057], [-5.174, 7.846, 9.015], [-2.485, 7.769, 9.115], [1.805, 7.904, 9.162], [0.13, 1.396, 9.595], [-4.451, 14.745, 11.106], [0.136, 11.048, 10.239], [-3.843, 12.321, 10.47], [0.156, 3.824, 10.632], [0.132, 8.76, 10.89], [0.243, 6.204, 10.958], [-6.272, 8.168, 11.296], [-5.634, 10.441, 11.206], [-1.778, 4.682, 11.639], [-1.924, 7.101, 11.568], [-4.242, 7.28, 11.795], [-4.038, 4.957, 11.809], [-1.799, 9.501, 12.395], [-4.035, 11.188, 12.722], [1.279, 9.408, 12.756], [0.462, 1.25, 13.191], [1.299, 4.324, 12.857], [1.576, 6.82, 12.844], [-1.719, 11.886, 13.245], [-0.908, 3.194, 13.359], [-5.76, 6.394, 13.471], [-4.173, 13.59, 13.642], [-3.71, 8.536, 13.764], [-0.796, 7.016, 13.669], [-3.111, 4.148, 13.78], [-0.343, 9.945, 14.554], [0.201, 5.169, 14.939], [-5.31, 11.819, 15.115], [2.067, 8.898, 14.965], [-2.859, 10.806, 15.109], [-7.267, 7.886, 15.205], [-2.42, 6.084, 15.146], [-4.732, 7.051, 15.421], [0.366, 2.582, 15.863], [-0.692, 12.33, 15.853], [2.312, 6.501, 15.929], [-0.146, 7.579, 15.977], [-2.044, 3.585, 15.937], [-5.018, 9.352, 16.05], [-3.006, 13.325, 16.081], [-2.5, 8.532, 16.087], [-1.584, 10.45, 17.591], [-3.582, 6.518, 17.59], [-0.629, 0.645, 17.537], [1.326, 4.549, 17.503], [0.843, 9.492, 17.395], [-1.111, 5.543, 17.447], [-6.029, 7.482, 17.619], [-4.061, 11.394, 17.482], [-3.328, 4.051, 18.351], [-1.356, 7.958, 18.421], [-6.257, 9.944, 18.383], [-4.326, 13.836, 18.352], [-0.834, 3.118, 18.335], [1.118, 7.026, 18.327], [-3.777, 8.988, 18.417], [-1.84, 12.891, 18.438], [-0.394, 9.932, 19.942], [-2.361, 5.996, 19.967], [-7.27, 7.994, 19.919], [-5.297, 11.895, 19.971], [2.081, 8.992, 19.879], [0.125, 5.062, 19.914], [-4.76, 7.037, 19.974], [-2.815, 10.946, 19.995], [-2.086, 3.565, 20.797], [-0.139, 7.459, 20.865], [-4.993, 9.483, 20.901], [-3.078, 13.402, 20.776], [0.356, 2.618, 20.753], [2.303, 6.521, 20.784], [-2.571, 8.467, 20.782], [-4.521, 4.565, 20.808]]}}], "notes_on_the_results": {"notes": ["at hole barriers under 0.13 eV the Fermi level is inside r²SCAN's own valence band, whose holes may hold the barrier up", "in all of its cells the two crystals have mixed, so the interface isn't abrupt: the barrier there is that of the mixed layer found, and not of the contact's own crystal and face, and the interface energy includes the heat of that reaction, as far as this thin cell and short search let it go", "the search could add or remove atoms at the chemical potentials given, as if from a reservoir, and the interface energy includes what that gained; had the two crystals been their only source, with pure elements left over, the same cells would give 0.59 J/m², or less if those elements reacted in turn"]}, "run_times": ["structure search with the learned potential PET-MAD, 4 runs (167 to 230 atoms): 933 to 1,251 s each on 16 vCPUs (AMD EPYC, Intel Xeon).", "r²SCAN relaxation in our DFT code (230 atoms): 442 s on 60 vCPUs (AMD EPYC).", "r²SCAN single point in our DFT code (230 atoms): 1,077 s on 60 vCPUs (AMD EPYC).", "r²SCAN relaxation in our DFT code, 2 runs (196 to 200 atoms): 473 to 937 s each on 16 vCPUs (AMD EPYC).", "r²SCAN single point in our DFT code, 2 runs (196 to 200 atoms): 333 to 652 s each on 60 vCPUs (Intel Xeon)."]}